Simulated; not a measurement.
{"material": "amorphous Si₇₄C₂₀N₆ at 2.515 g/cm³", "family": "covalent amorphous films", "design": {"base": "Si", "second": "N", "second_percent": 6, "third": "C", "third_percent": 20, "fourth": null, "fourth_percent": 0, "packing": 102}, "nominal_atomic_percent": {"C": 20.0, "N": 6.0, "Si": 74.0}, "method": "One cell of this glass, which learned potentials quenched from the melt and DFT then relaxed. One cell's values scatter about the glass's. Springs hindered gas molecules from forming while it was hot, and where there is Si they also hinder any O from bonding to C or H. The density is an input. So fast a quench leaves far more dangling bonds than a real film has, and the composition may really crystallise or unmix. VASP then calculated the cells in r²SCAN+rVV10 at one k-point, without spin. A cell counts as relaxed if no force is over 0.15 eV/Å. A learned potential proposes how the ions follow a strain or a field, and directions in which it slides are pinned. That can leave one cell's modulus a fifth too high. The moduli are Voigt's averages, an upper bound. Neighbours are counted within 0.4 Å of the sum of their covalent radii but not across four-membered rings, and their means are over the atoms other than hydrogen. The mean bond length averages each kind of bond's median, and leaves out bonds to hydrogen. The formation energy is from the elements' crystals and molecules, whose runs had their own cutoff and k-meshes, with no correction. The electrons' responses are plain r²SCAN's. The spectrum is of independent electrons on a finer mesh, with the empty bands raised by HSE06's shift. The index is at 633 nm, from ε∞ in a finite field, with that spectrum's dispersion. A defect's absorption can pull a cell's index below √ε∞.", "check_against_measurements": {"summary": "Against measurements on deposited films, at their measured densities, this method's mean error, and its root-mean-square error in a change, were: Young's modulus 15% high and 31% (9 cases, and 4 with no value); index 31% high and 76% (10 cases, and 7 with no value); dielectric constant κ 4% low and 23% (13 cases, and 1 with no value). Over amorphous materials of all sorts, they were 1% high and 2% for 50 bond lengths, and 1% high and 13% for 53 coordination numbers. The index did no better than predicting no change. No formation energy or thermal conductivity was compared.", "properties": {"Young's modulus": {"bar": "missed, with an error in a change of 31%, against a bar of 22% and 143% for predicting no change", "least_change_taken_as_resolved": "37%"}, "dielectric constant κ": {"bar": "missed, with an error in a change of 23%, against a bar of 15% and 40% for predicting no change", "least_change_taken_as_resolved": "27%"}, "mean bond length": {"bar": "missed, with an error in a change of 2.7% among films, against a bar of 2% and 22% for predicting no change", "least_change_taken_as_resolved": "4%"}, "mean coordination number": {"bar": "missed, with an error in a change of 13% (15% among films), against a bar of 10% and 69% for predicting no change", "least_change_taken_as_resolved": "17%"}}, "failed": {"refractive index": "an error in a change of 76%, against a bar of 3.5% and 18% for predicting no change"}}, "atoms_in_the_cell": {"C": 20, "N": 6, "Si": 74}, "density_g_per_cm3": 2.515, "youngs_modulus_gpa": 160.51, "mean_coordination": 3.84, "mean_bond_length_angstrom": 2.13, "formation_energy_ev_per_atom": 0.115, "pressure_gpa": -2.786, "static_dielectric_constant": 17.013, "refractive_index": 3.547, "bulk_modulus_gpa": 92.722, "shear_modulus_gpa": 66.245, "electronic_dielectric_constant": 13.25, "hse06_gap_between_levels_at_gamma_ev": 0.632, "failures": [], "structure_from_the_learned_potential": {"cubic_cell_side_angstrom": 11.663, "positions_angstrom": {"C": [[9.172, 3.016, 5.114], [2.348, 2.268, 3.232], [1.913, 6.046, 5.111], [4.667, 9.707, 4.258], [2.642, 1.841, 0.046], [4.962, 8.829, 1.4], [2.036, 10.975, 3.82], [2.327, 10.396, 0.744], [4.438, 3.989, 5.048], [11.327, 9.562, 2.281], [10.804, 1.88, 7.597], [4.288, 0.919, 5.246], [4.931, 6.794, 3.739], [11.475, 1.39, 4.538], [3.028, 4.778, 11.422], [0.262, 4.264, 3.907], [11.169, 4.688, 6.8], [0.365, 0.356, 10.293], [1.938, 2.934, 6.382], [4.507, 0.342, 2.149]], "N": [[2.435, 8.363, 2.81], [8.493, 4.067, 7.848], [0.478, 0.608, 1.697], [0.638, 3.74, 0.972], [1.228, 3.179, 9.548], [9.958, 2.767, 2.303]], "Si": [[1.049, 7.615, 5.812], [8.218, 1.46, 4.424], [5.091, 10.119, 10.381], [1.509, 11.015, 9.146], [3.902, 9.322, 5.972], [4.274, 10.575, 0.906], [11.058, 7.959, 1.214], [0.576, 1.622, 6.311], [8.34, 11.193, 10.271], [8.004, 9.98, 2.712], [3.808, 11.593, 9.084], [4.26, 5.763, 10.536], [11.512, 2.072, 9.41], [1.524, 7.138, 8.083], [3.849, 5.861, 5.043], [3.354, 5.73, 8.401], [6.125, 1.419, 5.665], [2.208, 8.703, 11.56], [6.498, 4.892, 10.813], [8.436, 10.552, 7.995], [9.48, 6.963, 9.242], [10.255, 7.703, 5.263], [2.634, 3.353, 8.322], [10.12, 9.588, 3.755], [1.455, 0.402, 0.234], [1.508, 3.803, 2.543], [9.847, 3.396, 6.894], [3.924, 11.369, 3.839], [1.102, 8.777, 9.598], [10.22, 0.093, 7.155], [8.761, 6.355, 3.935], [6.691, 10.971, 6.547], [5.645, 1.993, 2.029], [10.6, 2.951, 3.915], [4.519, 7.159, 6.918], [1.587, 9.855, 2.423], [3.934, 1.981, 10.239], [11.215, 5.973, 7.978], [6.652, 7.337, 4.494], [7.191, 4.749, 6.876], [7.924, 4.334, 4.709], [9.54, 6.084, 1.727], [0.966, 4.461, 5.699], [10.706, 8.514, 10.611], [1.113, 0.88, 3.331], [6.832, 8.62, 1.124], [10.546, 10.902, 10.855], [8.508, 4.738, 9.477], [4.377, 8.046, 11.393], [7.23, 9.184, 10.52], [4.407, 11.434, 6.849], [7.219, 6.235, 0.997], [9.748, 3.112, 10.672], [1.681, 7.132, 1.784], [10.088, 0.08, 4.838], [0.777, 11.097, 7.003], [5.26, 3.422, 6.736], [5.33, 5.583, 2.363], [5.995, 2.626, 11.414], [4.193, 8.372, 3.036], [8.806, 8.227, 7.364], [6.533, 9.713, 4.521], [3.114, 5.221, 1.509], [1.783, 3.481, 11.252], [8.947, 1.311, 2.05], [0.541, 6.122, 3.756], [5.806, 3.731, 3.702], [3.434, 1.863, 1.751], [8.098, 1.581, 11.395], [3.237, 2.53, 4.994], [6.831, 7.043, 6.826], [1.726, 9.845, 5.35], [10.703, 11.252, 1.522], [10.554, 3.86, 1.076]]}}, "structure_relaxed_by_dft": {"cubic_cell_side_angstrom": 11.663, "positions_angstrom": {"C": [[9.157, 3.004, 5.094], [2.342, 2.241, 3.234], [1.967, 6.039, 5.127], [4.642, 9.696, 4.287], [2.637, 1.835, 0.045], [4.948, 8.831, 1.399], [2.03, 10.971, 3.814], [2.299, 10.426, 0.738], [4.461, 3.986, 5.019], [11.32, 9.538, 2.292], [10.791, 1.888, 7.592], [4.294, 0.923, 5.261], [5.008, 6.811, 3.723], [11.446, 1.371, 4.522], [3.007, 4.79, 11.443], [0.27, 4.238, 3.933], [11.155, 4.687, 6.785], [0.319, 0.366, 10.293], [1.955, 2.929, 6.39], [4.524, 0.348, 2.161]], "N": [[2.461, 8.363, 2.781], [8.479, 4.097, 7.818], [0.445, 0.617, 1.689], [0.639, 3.73, 0.978], [1.214, 3.2, 9.543], [9.96, 2.785, 2.278]], "Si": [[1.071, 7.611, 5.791], [8.21, 1.442, 4.396], [5.001, 10.113, 10.4], [1.48, 11.062, 9.128], [3.861, 9.317, 6.014], [4.267, 10.595, 0.926], [11.12, 7.947, 1.195], [0.57, 1.634, 6.3], [8.304, 11.255, 10.26], [7.933, 9.32, 2.999], [3.781, 11.607, 9.09], [4.229, 5.766, 10.538], [11.496, 2.09, 9.401], [1.509, 7.125, 8.073], [3.923, 5.864, 5.051], [3.372, 5.751, 8.385], [6.147, 1.493, 5.647], [2.24, 8.848, 11.421], [6.48, 4.912, 10.78], [8.468, 10.576, 8.021], [9.497, 6.95, 9.272], [10.272, 7.698, 5.352], [2.674, 3.346, 8.328], [10.191, 9.544, 3.837], [1.428, 0.42, 0.222], [1.516, 3.762, 2.549], [9.828, 3.392, 6.883], [3.921, 11.378, 3.843], [1.055, 8.816, 9.517], [10.236, 0.082, 7.159], [8.859, 6.335, 3.95], [6.699, 11.095, 6.642], [5.647, 2.023, 2.018], [10.594, 2.936, 3.908], [4.553, 7.174, 6.922], [1.588, 9.852, 2.417], [3.914, 1.997, 10.224], [11.217, 5.917, 8.026], [6.735, 7.405, 4.421], [7.177, 4.766, 6.826], [7.915, 4.337, 4.679], [9.573, 6.082, 1.702], [0.991, 4.438, 5.738], [10.698, 8.534, 10.612], [1.088, 0.868, 3.326], [6.797, 8.564, 1.047], [10.501, 10.899, 10.856], [8.489, 4.743, 9.455], [4.31, 7.991, 11.451], [7.2, 9.223, 10.47], [4.405, 11.421, 6.861], [7.237, 6.221, 0.954], [9.738, 3.14, 10.647], [1.692, 7.096, 1.851], [10.059, 0.064, 4.847], [0.783, 11.112, 6.98], [5.234, 3.446, 6.795], [5.37, 5.576, 2.342], [5.964, 2.667, 11.414], [4.217, 8.37, 3.037], [8.83, 8.244, 7.402], [6.468, 9.854, 4.636], [3.13, 5.203, 1.539], [1.778, 3.484, 11.246], [8.921, 1.372, 2.004], [0.706, 6.016, 3.729], [5.821, 3.727, 3.669], [3.439, 1.868, 1.75], [8.062, 1.635, 11.356], [3.241, 2.529, 4.986], [6.866, 7.092, 6.775], [1.704, 9.832, 5.332], [10.684, 11.24, 1.52], [10.559, 3.879, 1.05]]}}, "run_times": ["melt and quenches on learned NEPs in LAMMPS, and an anneal on PET-MAD-S 1.6, 6 runs (100 atoms): 3,642 to 4,014 s each on 4 vCPUs (AMD EPYC).", "r²SCAN+rVV10 relaxation in VASP, 6 runs (100 atoms): 511 to 1,081 s each on 16 vCPUs (AMD EPYC, Intel Xeon).", "r²SCAN response to a field in VASP, 4 runs (100 atoms): 1,724 to 2,975 s each on 16 vCPUs (AMD EPYC, Intel Xeon).", "r²SCAN+rVV10 force constants in VASP, 4 runs (100 atoms): 530 to 948 s each on 16 vCPUs (AMD EPYC, Intel Xeon).", "r²SCAN+rVV10 elastic constants in VASP, 6 runs (100 atoms): 860 to 1,509 s each on 16 vCPUs (AMD EPYC, Intel Xeon).", "HSE06 levels in VASP, 4 runs (100 atoms): 99 to 117 s each on 16 vCPUs (AMD EPYC, Intel Xeon).", "r²SCAN optical spectrum in VASP, 4 runs (100 atoms): 409 to 685 s each on 16 vCPUs (AMD EPYC, Intel Xeon)."]}